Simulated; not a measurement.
{"fragment": "CH3NC(CH3)(O)NCH3", "formula": "C4H9N2O", "face": "Ru(0001)", "about": "Part of a network of reactions for the thermal atomic layer deposition of Ru on itself. The slab was cut from the crystal at rev-vdW-DF2's lattice (a = 2.711, c = 4.276 Å), and is 6.4 Å thick, with its lowest 50% of atoms held. In rev-vdW-DF2's tests of this slab with Cl, CO and an adatom, a finer k-mesh than the energies' moved an energy of adsorption by up to 0.01 eV (0.5%), a wider cell (where the site was the same) by 0.01 eV (0.6%), and more held layers by 0.07 eV (3.3%), where the percentages are of those energies' mean size.", "method": "Plane-wave PAW DFT. rev-vdW-DF2 made the structures and vibrations, from starts that learned potentials proposed, and r²SCAN+rVV10, optB88-vdW and RPBE are single points on those structures. optB88-vdW is close kin to rev-vdW-DF2, so their agreement shows little, and RPBE has no dispersion, so it binds large fragments too weakly. A star marks what is adsorbed. Each fragment is alone in its cell on a clean face, where a film that grows is crowded and rough. Energies are electronic, with no zero-point energy unless they say so. The slab is Ru64, with its lowest 32 atoms held, in a cell of 1.02 nm² by 25 Å, with a dipole correction. Its k-mesh is 2×2 shifted for structures and 3×3 shifted for energies, which are extrapolated from a Gaussian smearing of 0.2 eV. Each energy had a search for lower electronic states. rev-vdW-DF2's also tested for a magnet, and the other methods have spin only where it found one. Free molecules and solids were relaxed in rev-vdW-DF2 too, in cells and meshes of their own, and each method has one cutoff for them and the slab. Atoms count as bonded within 1.22 times the sum of their covalent radii plus 0.1 Å, and hollows of different stacking aren't told apart. Wavenumbers are with the slab held still, so by the reduced mass the stretch of a bond to one of its atoms is too low, by up to about half where that atom is much the lighter.", "search": "The learned potential PET-MAD relaxed 64 starts, which were made by docking it at random sites. It then tried 32 changes to the lowest. Another learned potential relaxed 96 more starts. DFT relaxed 3 of the proposed structures.", "known_errors": ["Against 9 binding energies of H, O and small molecules on Ru, Rh and Ir, derived from measurements, the mean absolute error was 0.33 eV (29% of the mean size) in rev-vdW-DF2, 0.49 (43%) in r²SCAN+rVV10, 0.33 (29%) in optB88-vdW and 0.29 (25%) in RPBE. In rev-vdW-DF2, all of them were too strong. RPBE's error is mostly that of NH₃ and two alkanes, which it binds too weakly or not at all. In rev-vdW-DF2, 7 differences between them of over 0.2 eV (0.61 on average) were 25% off, and 100% had the right sign. So rev-vdW-DF2 missed our pass mark (0.2 eV and 25%, with differences under 50% off and 85% right in sign). Trends between faces are barely tested. No measured case had a halogen, a precursor or a large ligand, or was on Mo or a compound.", "A random 75 early fragments were searched again, about three times as hard and from another seed. In rev-vdW-DF2 that found a state over 0.1 eV lower (3% of a mean formation energy) in 6 of them, by at most 0.8 eV. The larger ones among them had had about 50 to 65 starts on PET-MAD, where later ones have 112."], "first_starts_that_became_something_else_on_PET-MAD": {"Me-amd* + O*": 16, "CH3NC(CH3)O* + CH3N*": 9, "cyclo[C(CH3)(O)N(CH3)N(CH3)]*": 5, "CH3NC(CH3)(O)NCH2* + H*": 5, "others": 3}, "formation_energy_eV": {"reaction": "4 CH4(g) + 2 NH3(g) + H2O(g) → CH3NC(CH3)(O)NCH3* + 7.5 H2(g)", "rev-vdW-DF2": 3.14, "r²SCAN+rVV10": 3.46, "optB88-vdW": 3.07, "RPBE": 6.08, "range": "3.01 eV, 76% of their mean size (0.39 eV without RPBE)", "signs": "agree"}, "in_rev-vdW-DF2": {"bonded": "N to 2 Ru (×2); O to 1 Ru", "bonds_to_the_slab_Å": {"N5–Ru(s)": [2.09, 2.16], "O11–Ru(s)": [1.99], "N12–Ru(s)": [2.1, 2.16]}, "own_bonds_Å": {"C1–N5": 1.47, "N5–C6": 1.54, "C6–C7": 1.52, "C6–O11": 1.35, "C6–N12": 1.55, "N12–C13": 1.47}, "bader_charge_e": -1.04, "bader_charges_e": {"C1": 0.31, "N5": -0.91, "C6": 1.06, "C7": 0.02, "O11": -1.04, "N12": -0.91, "C13": 0.31}, "work_function_eV": {"clean": 5.3, "with_it": 4.17}, "d_band_centre_of_the_bonded_atoms_when_clean_eV": -1.46, "largest_move_of_a_slab_atom_Å": 0.19, "wavenumbers_cm-1": "114 122 137 189 209 253 254 276 288 319 331 370 374 418 505 563 570 610 656 673 914 1010 1044 1049 1058 1066 1069 1089 1095 1210 1344 1349 1365 1385 1394 1418 1430 1440 1444 2729 2756 2917 2920 2964 2970 2974 3037 3053", "poses_and_their_eV_above_it_on_the_structures_mesh": [["N to 2 Ru (×2); O to 1 Ru", 0.0], ["N to 1 Ru; O to 2 Ru; N to 2 Ru", 0.39], ["N to 1 Ru (×2); O to 1 Ru", 0.53]], "structure_Å": "C1 0.00 0.00 2.69; H2 -0.35 -0.91 2.15; H3 0.96 -0.25 3.17; H4 -0.76 0.18 3.47; N5 0.09 1.15 1.78; C6 0.71 2.42 2.40; C7 0.69 2.46 3.93; H8 -0.35 2.51 4.25; H9 1.19 1.62 4.42; H10 1.18 3.40 4.24; O11 0.07 3.52 1.95; N12 2.12 2.33 1.77; C13 3.16 1.82 2.67; H14 3.39 2.56 3.46; H15 2.90 0.85 3.12; H16 4.13 1.68 2.12; Ru(s) -1.23 1.19 0.08; Ru(s) 1.44 1.13 0.18; Ru(s) 0.06 3.58 -0.05; Ru(s) 2.76 3.49 0.07"}, "run_times": ["a search for a fragment's poses with the learned potential PET-MAD (80 atoms): 265 s on 16 vCPUs (AMD EPYC).", "relaxations with a learned potential, and not DFT (80 atoms): 20 s on one shared H100.", "rev-vdW-DF2 relaxation of a slab, 4 runs (64 to 80 atoms): 29 to 133 s each on 16 vCPUs (AMD EPYC).", "rev-vdW-DF2 single point on a slab, with a search for lower electronic states, 3 runs (64 to 80 atoms): 18 to 319 s each on 16 vCPUs (AMD EPYC).", "r²SCAN+rVV10 single point on a slab, with a search for lower electronic states, 2 runs (64 to 80 atoms): 115 to 128 s each on 16 vCPUs (AMD EPYC).", "optB88-vdW single point on a slab, with a search for lower electronic states, 2 runs (64 to 80 atoms): 35 to 65 s each on 16 vCPUs (AMD EPYC).", "RPBE single point on a slab, with a search for lower electronic states, 2 runs (64 to 80 atoms): 31 to 42 s each on 16 vCPUs (AMD EPYC).", "rev-vdW-DF2 force constants of an adsorbate by finite differences in the DFT code, 3 runs (80 atoms): 356 to 473 s each on 16 vCPUs (AMD EPYC)."]}